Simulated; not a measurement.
{"formula": "ThNi2H2", "space_group": "P6/mmm", "property": "electric field gradients and quadrupole couplings", "method": {"name": "r²SCAN", "program": "our DFT code", "known_error": "In our tests on 74 crystals, 83 quadrupole couplings of various elements lay typically 10% from the measured ones, and within 25% four times in five, though small ones can be far off."}, "notes": ["The gradients are for atoms at rest. Vzz is the tensor's principal value of largest size. A coupling is the size of eQVzz/h, for the isotope's tabulated quadrupole moment Q (Stone, IAEA, INDC(NDS)-0833, 2021).", "Spin–orbit coupling is left out, which can move the gradients at and beside Th. In our tests it moved some heavy elements' by next to nothing, and Bi's in Bi₂Se₃ by over half.", "The gradient at Ni is less sure than the known error says. In our repeats of gradients over 0.3 × 10²¹ V/m² that passed our other checks, our DFT code's and VASP's sizes differed by over a quarter at 17 of 48 sites of Ni and 12 of 44 of Ir, against 4% of all others.", "We haven't compared a gradient at Th with measurement, so the known error doesn't cover it.", "Our tests had no ²H."], "caution": "Some of these results are doubtful; see the notes after them.", "values": {"sites": {"Th": {"Vzz_1e21_V_per_m2": 41.5, "asymmetry": 0.0, "isotope": "229Th", "quadrupole_coupling_size_MHz": 3125, "highest_NQR_line_MHz": 937}, "Ni": {"Vzz_1e21_V_per_m2": 3.36, "asymmetry": 0.0, "isotope": "61Ni", "quadrupole_coupling_size_MHz": 13.2, "highest_NQR_line_MHz": 6.59}, "H": {"Vzz_1e21_V_per_m2": 0.3, "asymmetry": 0.0, "Vzz_axis": "along c (towards a neighbouring Ni)", "isotope": "2H", "quadrupole_coupling_size_MHz": 0.021, "highest_NQR_line_MHz": 0.016}}}, "structure": {"cell": {"a": 4.325, "c": 3.486}, "sites": [["Th", "1a", 0, 0, 0], ["Ni", "2d", "1/3", "2/3", 0.5], ["H", "2c", "1/3", "2/3", 0]], "relaxed_in": "r²SCAN", "starting_structure": "a calculated one from the Materials Project"}, "ground_state": {"method": "r²SCAN", "program": "our DFT code", "energy_above_hull_meV_per_atom": 78, "magnetic_order": "none"}, "notes_on_the_results": {"notes": ["At Th and Ni, a coarser mesh of k-points may change the gradient by up to a quarter, or by 0.04 × 10²¹ V/m² where it is small."]}, "run_times": {"this_property": ["Our DFT code, r²SCAN single point with electric field gradients, 2 runs (5 atoms): 12 s (4,050 k-points) and 20 s (8,303 k-points) on 4 vCPUs (AMD EPYC)."]}}